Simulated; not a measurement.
{"formula": "YPO4", "space_group": "I4_1/amd", "property": "the band gap in the modified Becke–Johnson potential, a semilocal stand-in for a hybrid", "method": {"name": "the mBJ potential, starting from the crystal as relaxed in r²SCAN", "program": "VASP 6.6.1", "run_in": "mBJ", "in_general": "Tran and Blaha's potential (2009) is made for gaps. It is self-consistent on the ground state's structure and magnetic order, without spin–orbit coupling. In our tests against measured gaps, it erred by 0.2 eV without bias for 29 common s–p semiconductors, where r²SCAN was 0.55 too low. mBJ averaged 0.7 too low for wide-gap insulators, 0.4 for empty d shells and 1.3 for copper(I). Open d shells can be far off. VASP gives the potential and its levels, and our own scripts find the band edges.", "caveats": ["The authors of mBJ fitted its two parameters to the measured band gaps of 23 solids, and this crystal may have been among them."]}, "structure": {"origin_choice": 2, "cell": {"a": 6.904, "c": 6.026}, "sites": [["Y", "4a", 0, 0.75, 0.125], ["P", "4b", 0, 0.25, 0.375], ["O", "16h", 0, 0.0754, 0.2157]], "relaxed_in": "r²SCAN", "starting_structure": "a measured one from the Crystallography Open Database"}, "values": {"band_gap_in_mBJ_in_eV": 7.37, "excess_of_the_least_direct_gap_over_the_band_gap_in_mBJ_in_eV": 0.13}, "notes_on_the_results": {"notes": ["Band gap in mBJ, by VASP, on the structure that r²SCAN gave: 7.37 eV, indirect, from Γ to a point near k = (0.33, 0.33, 0). The least direct gap is 7.50 eV, at Γ. Here k is in the reciprocal axes of the conventional cell.", "The potential's strength c, which follows from the cell's mean of |∇ρ|/ρ, is 1.44. Becke and Johnson's own potential has c = 1.", "Band gap in r²SCAN itself, by our DFT code in the ground state: 6.59 eV, indirect, from Γ to a point near k = (0.36, 0.36, 0)."]}, "run_times": {"this_calculation": ["VASP, mBJ ground state and band-edge search (12 atoms, 4×4×4 k-mesh): 2.0 min on 16 vCPUs (Intel Xeon)."]}}